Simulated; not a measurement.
{"formula": "Be", "space_group": "P6_3/mmc", "property": "relaxed structure and ground state", "method": {"name": "MS2", "program": "VASP 6.6.1", "in_general": "The crystal is relaxed with density functional theory in VASP, a plane-wave PAW code, using MS2, a meta-GGA functional, with spin. DFT starts from a learned potential's guess (PET-MAD or PET-OMat) where that lies near the starting structure, and from the starting structure too where the guess goes far. A few collinear magnetic orders are tried wherever a moment survives, and the relaxation keeps the starting symmetry unless such an order lowers it. All this is at 0 K, for perfectly ordered crystals, without zero-point energy, spin–orbit coupling, a Hubbard U or long-range dispersion forces. VASP gives the energies, forces and stresses, and our own optimiser moves the atoms and the cell, with the stress corrected for the finite cutoff. In our tests, runs on one structure settled in states up to 0.17 eV per atom apart, and volumes were up to 8% too small."}, "structure": {"cell": {"a": 2.26, "c": 3.547}, "sites": [["Be", "2c", "1/3", "2/3", 0.25]], "relaxed_in": "MS2", "starting_structure": "a measured one from the Crystallography Open Database", "before_relaxation": {"space_group": "P6_3/mmc", "cell": {"a": 2.285, "c": 3.584}, "sites": [["Be", "2c", "1/3", "2/3", 0.25]]}}, "values": {"volume_Å3_per_atom": 7.84, "density_g_per_cm3": 1.91, "formation_energy_eV_per_atom": 0.0, "band_gap_eV": 0.0, "magnetic_order": "none"}, "measured": ["Measured at an unlisted temperature: a = 2.285 Å and c = 3.584 Å (Acta Crystallographica, Section B 40, 169, 1984; COD 9017314). The relaxed volume is 3.2% smaller."], "notes_on_the_results": {"notes": ["Relaxed Be: space group P6_3/mmc, 2 atoms in the primitive cell, 7.84 Å³ per atom, 1.91 g/cm³", "Neighbours: Be has 12 Be (6 at 2.20 and 6 at 2.26 Å) [anticuboctahedron].", "Formation energy: 0.000 eV per atom, from hcp Be (space group P6_3/mmc).", "Magnetism: no moments survive from a start with parallel spins.", "Band gap (MS2): none, so it is a metal. The density of states at the Fermi level, averaged over about 0.1 eV, is 0.06 per eV per atom."]}, "run_times": {"this_calculation": ["VASP, MS2 single point (2 atoms, 320 k-points, spin-polarised, light settings): 12 s on 4 vCPUs (Intel Xeon).", "The learned potential PET-OMat, finite-difference Hessian to precondition DFT's relaxation, 3 runs (2 atoms): 7 to 8 s each on 4 vCPUs (Intel Xeon), summing to 22 s.", "VASP, MS2 relaxation, 3 runs (2 atoms): from 18 s (700 k-points, 4 steps) to 42 s (7,935 k-points, 4 steps) on 4 vCPUs, summing to 82 s.", "VASP, MS2 single point with band energies (2 atoms, 3,179 k-points, bands at 472 k-points): 22 s on 4 vCPUs (Intel Xeon).", "Together these used 9.2 vCPU-minutes."]}}